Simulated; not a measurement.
{"formula": "CaSn3", "space_group": "Pm-3m", "property": "Seebeck coefficient against doping and temperature", "of": {"carriers": "electrons"}, "method": {"name": "Boltzmann equation at a constant relaxation time, on r²SCAN's bands with spin–orbit coupling", "program": "The DFT code and BoltzTraP2 26.3.1", "known_error": "In our tests on six undoped semimetals at 300 K, it had the wrong sign in four, and missed the measured coefficients by 9 to 177 μV/K. In later tests with the DFT code on ScAs and WSi₂, whose bands overlap by over 1 eV, it had the right signs, and missed their small coefficients by up to 7 μV/K. Our only test on a doped crystal whose bands overlap by over 0.1 eV in r²SCAN was Cu₃SbSe₄, which is really a semiconductor, and there it missed measured coefficients by up to 340 μV/K."}, "notes": ["Each mass is that of one parabolic band with as many electrons and the same conductivity or Seebeck coefficient. Those are of the electrons alone, and count the undoped crystal's own among them.", "While one sign of carrier conducts, the coefficient depends on how the relaxation time changes with energy, and not on its length. The second set of values has scattering in proportion to the density of states, which in doped crystals missed measurements by more, nearly always falling short, and sometimes had the wrong sign. Among undoped semimetals it had the measured sign in CoSi, NbP, NbAs, TaAs and ScAs, but on r²SCAN's bands not in Fe₂VAl.", "Doping only moves the Fermi level in the static crystal's bands, which is crude at 10²¹ per cm³. Phonon drag and polarons are left out, and whether the crystal can be so doped or so heated isn't calculated.", "The remaining notes are on the crystal's structure and ground state.", "r²SCAN puts grey tin, the reference for Sn, about 0.1 eV per atom too far below white tin, the metal (against the real difference in Mehl et al., arXiv:2010.07168). So a metal's formation energy can be about 0.1 eV too high for each Sn atom, as our fit to measured intermetallics also finds, with a wide scatter. That changes its energy above the hull only where elemental Sn is a competing phase."], "caution": "Some of these results are doubtful; see the notes after them.", "values": {"seebeck_coefficient_microvolt_per_K": null}, "structure": {"cell": {"a": 4.739}, "sites": [["Ca", "1a", 0, 0, 0], ["Sn", "3c", 0, 0.5, 0.5]], "relaxed_in": "r²SCAN", "starting_structure": "a measured one from the Crystallography Open Database"}, "ground_state": {"method": "r²SCAN", "program": "dft", "energy_above_hull_meV_per_atom": 53, "magnetic_order": "none"}, "notes_on_the_results": {"notes": ["The interpolation misses further points by about 24 meV and puts a band edge 55 meV beyond every calculated level, which is more than our check allows. So the figures are only a guide, and aren't counted as this crystal's values.", "The undoped crystal's own electrons and holes change the coefficient by 10 μV/K or more up to 10²¹ per cm³ at 300 K, up to 10²¹ at 600 K and up to 10²¹ at 900 K, and the second set's often at heavier doping and lower temperature too. Those values, of which some even have their sign reversed, hang on the overlap, and on giving electrons and holes the same relaxation time. r²SCAN can close a real gap.", "The bands have an overlap of 2.50 eV, against an overlap of 2.35 eV without spin–orbit coupling. A narrow gap or an overlap can change much with the method, and these results with it.", "Within 0.3 eV of their bottom, the conduction bands have minima at a point near k = (0.18, 0.18, 0.18) (8 valleys), at a point near k = (0.5, 0.12, 0) (12 valleys, 0.23 eV higher) and at a point near k = (0.46, 0, 0) (6 valleys, 0.29 eV higher). Here k is in the reciprocal axes of the conventional cell. Valleys with a barrier of under 15 meV between them count as one.", "BoltzTraP2 interpolated the bands from 670 k-points that symmetry leaves distinct, and misses further points in and around the overlap by about 24 meV.", "If the real crystal has a gap, even HSE06 may leave it too narrow or closed, since the structure was relaxed without one, which can move the bonds that set it.", "The undoped values hang on the overlap, and the coefficient above all on the assumption that electrons and holes have the same relaxation time. At 900 K the two sets disagree even in its sign, so the bands alone don't settle it.", "The highest power factor is sought among the dopings of 10¹⁷ to 10²¹ per cm³ that give the coefficient the carriers' own sign, and leave the Fermi level within 0.5 eV of the overlap. At 300, 600 and 900 K it is still rising at one of those limits. At 300, 600 and 900 K its coefficient is under 100 μV/K in size, so the carriers' own conduction of heat would leave a poor thermoelectric.", "The remaining notes are on the crystal's structure and ground state.", "Learned potentials relaxed some other structures of this formula and put them higher, and DFT didn't calculate them, so one may still be lower."]}, "run_times": {"this_property": ["r²SCAN+SOC single point with band energies (4 atoms, 500 k-points, bands at 28 k-points): 13 s on 4 vCPUs (AMD EPYC).", "r²SCAN+SOC single point with band energies, 3 runs (4 atoms, 500 k-points): from 11 s (bands at 146 k-points) to 21 s (bands at 262 k-points) on 16 vCPUs (AMD EPYC), summing to 50 s.", "BoltzTraP2, band interpolation and Boltzmann transport (4 atoms, 9 bands, 670 irreducible k-points): 22 s on 4 vCPUs (AMD EPYC).", "BoltzTraP2, band interpolation and search for valleys (4 atoms, 9 bands, 670 irreducible k-points): 19 s on 4 vCPUs (AMD EPYC).", "Together these used 17 vCPU-minutes."]}}